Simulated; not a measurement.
{"formula": "CsHf2Br9", "space_group": "P2/c", "property": "large polarons", "method": {"name": "r²SCAN+rVV10, by Fröhlich's model and Feynman's solution of it, from the band masses, the Born charges and the vibrations at Γ, with the response to a field in r²SCAN", "program": "dft", "known_error": "In our tests on six simple semiconductors and halides, the electrons' coupling lay within 20% of the value that follows from measurements in five (listed by Devreese, arXiv:cond-mat/0004497) and was half of it in CuCl (whose measured phonon we took from memory), and holes, edges of d or f bands and compounds of Pb, Bi or Po weren't tested."}, "notes": ["Spin–orbit coupling is left out. Where an edge is made of the levels of Hf or Br, other than s levels, it can change that carrier's mass severalfold, and the other values change with the mass.", "Masses are in electron masses, at the polar phonons' energy from each band edge, and α is the Fröhlich coupling. The model leaves out short-range forces, which can trap a carrier whatever its α.", "Here k is in the reciprocal vectors of the cell that is given.", "The remaining notes are on the crystal's structure and ground state.", "The gap of a halide in r²SCAN+rVV10 is typically 25 to 35% too narrow, by our tests."], "caution": "Some of these results are doubtful; see the notes after them.", "structure": {"cell": {"a": 9.946, "b": 6.662, "c": 12.976, "beta": 112.69}, "sites": [["Cs", "2e", 0, 0.0915, 0.25], ["Hf", "4g", 0.3244, 0.2477, 0.6314], ["Br", "2f", 0.5, 0.4505, 0.25], ["Br", "4g", 0.1058, 0.4015, 0.6535], ["Br", "4g", 0.2039, 0.0823, 0.0536], ["Br", "4g", 0.2961, 0.4075, 0.4506], ["Br", "4g", 0.4112, 0.0909, 0.8439]], "relaxed_in": "r²SCAN+rVV10", "starting_structure": "a calculated one from the Materials Project"}, "values": {"electron_frohlich_coupling": null, "electron_polaron_binding_meV": null, "electron_polaron_mass_m_e": null, "hole_frohlich_coupling": null, "hole_polaron_binding_meV": null, "hole_polaron_mass_m_e": null, "mean_longitudinal_polar_phonon_meV": null}, "ground_state": {"method": "r²SCAN+rVV10", "program": "dft", "energy_above_hull_meV_per_atom": 0, "magnetic_order": "none"}, "notes_on_the_results": {"notes": ["A polar vibration is so soft that the coupling depends on small errors in the forces. The lowest polar one lies at 29 cm⁻¹, and its kinetic energy is 68% Br and 24% Hf. Adding (2.5 meV)² to the square of each vibration's energy changes the coupling by more than our limit of 8%.", "ε∞ is 3.53 and ε₀ is 6.10, and 1/ε∞ − 1/ε₀, as a mean over directions, is 0.118. The longitudinal polar modes that screen most lie between 6 and 31 meV. One mean stands for them only roughly. Of all this, only ε∞ counts as a value.", "Electrons, at the zone-boundary point k = (0.5, 0, 0): the conductivity mass is 2.8, and α uses ⟨√m⟩² = 3.3. Summed over the polar modes, α is 6.46, and with a mean phonon of 16 meV the length √(ħ/2mω) is 8.5 Å. The polaron is bound by 118 meV, and its mass is 100. With the band's anisotropy, the coupling is taken to add to the polaron's mass as α = 8.21 would in a round band. By direction and band, the masses run from about 1.5 to 9.2 or more, so one mass stands for them only roughly. The polaron's binding and mass are unsure, since so strongly coupled a carrier may well trap itself and hop, which a large polaron's model doesn't describe. None of these numbers for the electrons counts as a value, since they rest on that soft vibration.", "Holes, at a point near k = (0, 0.4, 0): the conductivity mass is 2.8, and α uses ⟨√m⟩² = 3.1. Summed over the polar modes, α is 6.36, and with a mean phonon of 16 meV the length √(ħ/2mω) is 8.8 Å. The polaron is bound by 116 meV, and its mass is 40. By direction and band, the masses run from about 1.9 to 6.0 or more, so one mass stands for them only roughly. The polaron's binding and mass are unsure, since so strongly coupled a carrier may well trap itself and hop, which a large polaron's model doesn't describe. None of these numbers for the holes counts as a value, since they rest on that soft vibration."]}, "run_times": {"this_property": ["r²SCAN+rVV10 finite-difference Γ-point phonons with their ground state (24 atoms, 12 k-points): 2.8 min on 16 vCPUs (AMD EPYC).", "r²SCAN DFPT permittivity and Born charges with their ground state (24 atoms, 12 k-points, further k-points of its own for the field's response): 41 s on 16 vCPUs (AMD EPYC).", "r²SCAN+rVV10 single point with band energies, 2 runs (24 atoms, 12 k-points): 37 s (bands at 105 k-points) and 47 s (bands at 196 k-points) on 16 vCPUs (AMD EPYC).", "Together these used 77 vCPU-minutes."]}}